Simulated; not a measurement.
{"material": "amorphous Al₀.₅Si₀.₅O₀.₇N₀.₇ on GaN", "family": "amorphous insulators on GaN and silicon carbide", "design": {"channel": "GaN", "host": "Al", "guest": "Si", "share": 0.5, "nitrogen": 0.5}, "what": "one periodic stack of amorphous Al₀.₅Si₀.₅O₀.₇N₀.₇ and GaN(0001), with two interfaces", "formula": "Al29Ga120H18N165O43Si29", "method": "Quenched from the melt with the learned potential PET-MAD, and partly relaxed in r²SCAN with the channel's inner planes held. The barriers use this stack's line-up, HSE06 edges for the channel, and dielectric-dependent PBE0 edges for the vibrating glass. The channel is two mirrored halves, whose backs are capped with hydrogen and face each other across a gap.", "check_against_measurements": {"summary": "Barriers for holes were compared with 18 photoemission values from three groups, mostly of simple oxides on GaN. A change of insulator within one group's values was 0.63 eV off, against 1.03 eV for predicting no change, but among the metal oxides alone it was hardly better than predicting no change. Barriers for electrons failed the same check (1.6 eV off, no better than no change), and oxynitrides, the interface's own dipole and the other properties are unchecked.", "properties": {"barrier for holes": {"bar": "missed, with an error in a change of 0.63 eV, where 0.5 was allowed and predicting no change gives 1.03", "least_change_taken_as_resolved": "0.65 eV"}}, "failed": {"barrier for electrons": "an error in a change of 1.63 eV, against a bar of 0.50 and 1.60 for predicting no change"}}, "known_limit": "Against 12 measured cases on GaN and SiC, ten of this method's conduction edges were within about 0.8 eV, as often high as low. MgO's was about 3 eV too low, and that of an oxide of Al and Ti 1.5 eV too high. So a change in the barrier for electrons between insulators was no better than predicting none.", "caveats": ["By our own rule, a cell is partly crystallised if its cations' strongest Bragg peak is over half a perfect crystal's. Glassy ones have 0.15 to 0.4 of it, and some lie between.", "The hybrid's gaps of these glasses can miss those of real films by about 2 eV either way. Silica's is 9.9 eV against a measured 8.9 (Afanas'ev and Stesmans, 2000), and MgO's barriers on GaN are 2.3 eV for holes and 0.1 for electrons, against a measured 1.2 and 2.8 (Supardan and colleagues, 2019)."], "against_photoemission": "This very pair wasn't compared. In the check's Al₂O₃ on GaN, the insulator's conduction edge over the channel's valence edge is 0.13 eV above the median of 3 series of measurements (whose values span 0.8 eV), and the barrier for holes is within 0.1 eV of the median of 2 series of measurements (whose values span 0.8 eV). In the check's Al₀.₆₄Ti₀.₃₆O₁.₆₈ on GaN, the insulator's conduction edge over the channel's valence edge is 1.55 eV above one group's measured value, and the barrier for holes is 0.66 eV above one group's measured value. In the check's SiO₂ on GaN, the barrier for holes is within 0.1 eV of the median of 2 series of measurements (whose values span 1.2 eV). In the check's Si₃N₄ on GaN, the barrier for holes is 0.53 eV above one group's measured value. Nitrogen moves the valence edge, and this design may miss by another amount.", "quench_ps": 13.8, "partly_crystallised": false, "strongest_bragg_peak_of_the_cations": 0.187, "barriers_ev": {"electrons": 2.565, "holes": 0.135}, "r2scan_gap_at_one_k_point_ev": 1.109, "largest_force_left_ev_angstrom": 0.07, "structure_from_learned_potential": {"lattice_angstrom": [[9.567, 5.524, 0.0], [-9.567, 5.524, 0.0], [0.0, 0.0, 47.821]], "sites_fractional": [["Ga", 0.9967, 0.502, 0.5862], ["Ga", 0.1589, 0.8323, 0.5875], ["Ga", 0.9881, 0.9943, 0.5848], ["Ga", 0.1678, 0.3438, 0.586], ["Ga", 0.3303, 0.6741, 0.5869], ["Ga", 0.3265, 0.1666, 0.5902], ["Ga", 0.4938, 0.5017, 0.5885], ["Ga", 0.6557, 0.8333, 0.5873], ["Ga", 0.4953, 0.0005, 0.5855], ["Ga", 0.6594, 0.3387, 0.5879], ["Ga", 0.8314, 0.6691, 0.581], ["Ga", 0.8331, 0.1655, 0.5858], ["N", 0.1619, 0.6659, 0.5728], ["N", 0.3273, 0.0011, 0.5742], ["N", 0.1595, 0.1671, 0.576], ["N", 0.3324, 0.5071, 0.5727], ["N", 0.4945, 0.8357, 0.572], ["N", 0.4913, 0.3328, 0.5738], ["N", 0.6634, 0.6693, 0.5738], ["N", 0.8251, 0.998, 0.572], ["N", 0.666, 0.1707, 0.5749], ["N", 0.829, 0.5001, 0.5732], ["N", 0.9964, 0.8356, 0.5711], ["N", 0.9957, 0.3347, 0.5734], ["Ga", 0.1669, 0.6668, 0.5324], ["Ga", 0.3322, 0.0004, 0.533], ["Ga", 0.167, 0.1671, 0.5332], ["Ga", 0.3339, 0.5016, 0.5324], ["Ga", 0.4991, 0.8332, 0.5318], ["Ga", 0.4983, 0.3331, 0.5332], ["Ga", 0.6646, 0.6669, 0.5322], ["Ga", 0.8319, 0.9993, 0.5318], ["Ga", 0.6666, 0.1672, 0.5328], ["Ga", 0.8328, 0.4987, 0.5317], ["Ga", 0.0011, 0.8343, 0.5309], ["Ga", 0.9997, 0.3335, 0.5322], ["N", 0.0, 0.5, 0.519], ["N", 0.1667, 0.8333, 0.519], ["N", 0.0, 0.0, 0.519], ["N", 0.1667, 0.3333, 0.519], ["N", 0.3333, 0.6667, 0.519], ["N", 0.3333, 0.1667, 0.519], ["N", 0.5, 0.5, 0.519], ["N", 0.6667, 0.8333, 0.519], ["N", 0.5, 0.0, 0.519], ["N", 0.6667, 0.3333, 0.519], ["N", 0.8333, 0.6667, 0.519], ["N", 0.8333, 0.1667, 0.519], ["Ga", 0.0, 0.5, 0.4781], ["Ga", 0.1667, 0.8333, 0.4781], ["Ga", 0.0, 0.0, 0.4781], ["Ga", 0.1667, 0.3333, 0.4781], ["Ga", 0.3333, 0.6667, 0.4781], ["Ga", 0.3333, 0.1667, 0.4781], ["Ga", 0.5, 0.5, 0.4781], ["Ga", 0.6667, 0.8333, 0.4781], ["Ga", 0.5, 0.0, 0.4781], ["Ga", 0.6667, 0.3333, 0.4781], ["Ga", 0.8333, 0.6667, 0.4781], ["Ga", 0.8333, 0.1667, 0.4781], ["N", 0.1667, 0.6667, 0.4647], ["N", 0.3333, 1.0, 0.4647], ["N", 0.1667, 0.1667, 0.4647], ["N", 0.3333, 0.5, 0.4647], ["N", 0.5, 0.8333, 0.4647], ["N", 0.5, 0.3333, 0.4647], ["N", 0.6667, 0.6667, 0.4647], ["N", 0.8333, 1.0, 0.4647], ["N", 0.6667, 0.1667, 0.4647], ["N", 0.8333, 0.5, 0.4647], ["N", 0.0, 0.8333, 0.4647], ["N", 1.0, 0.3333, 0.4647], ["Ga", 0.1667, 0.6667, 0.4238], ["Ga", 0.3333, 1.0, 0.4238], ["Ga", 0.1667, 0.1667, 0.4238], ["Ga", 0.3333, 0.5, 0.4238], ["Ga", 0.5, 0.8333, 0.4238], ["Ga", 0.5, 0.3333, 0.4238], ["Ga", 0.6667, 0.6667, 0.4238], ["Ga", 0.8333, 1.0, 0.4238], ["Ga", 0.6667, 0.1667, 0.4238], ["Ga", 0.8333, 0.5, 0.4238], ["Ga", 0.0, 0.8333, 0.4238], ["Ga", 1.0, 0.3333, 0.4238], ["N", 0.0, 0.5, 0.4104], ["N", 0.1667, 0.8333, 0.4104], ["N", 0.0, 0.0, 0.4104], ["N", 0.1667, 0.3333, 0.4104], ["N", 0.3333, 0.6667, 0.4104], ["N", 0.3333, 0.1667, 0.4104], ["N", 0.5, 0.5, 0.4104], ["N", 0.6667, 0.8333, 0.4104], ["N", 0.5, 0.0, 0.4104], ["N", 0.6667, 0.3333, 0.4104], ["N", 0.8333, 0.6667, 0.4104], ["N", 0.8333, 0.1667, 0.4104], ["Ga", 0.0, 0.5, 0.3695], ["Ga", 0.1667, 0.8333, 0.3695], ["Ga", 0.0, 0.0, 0.3695], ["Ga", 0.1667, 0.3333, 0.3695], ["Ga", 0.3333, 0.6667, 0.3695], ["Ga", 0.3333, 0.1667, 0.3695], ["Ga", 0.5, 0.5, 0.3695], ["Ga", 0.6667, 0.8333, 0.3695], ["Ga", 0.5, 0.0, 0.3695], ["Ga", 0.6667, 0.3333, 0.3695], ["Ga", 0.8333, 0.6667, 0.3695], ["Ga", 0.8333, 0.1667, 0.3695], ["N", 0.1667, 0.6667, 0.3561], ["N", 0.3333, 1.0, 0.3561], ["N", 0.1667, 0.1667, 0.3561], ["N", 0.3333, 0.5, 0.3561], ["N", 0.5, 0.8333, 0.3561], ["N", 0.5, 0.3333, 0.3561], ["N", 0.6667, 0.6667, 0.3561], ["N", 0.8333, 1.0, 0.3561], ["N", 0.6667, 0.1667, 0.3561], ["N", 0.8333, 0.5, 0.3561], ["N", 0.0, 0.8333, 0.3561], ["N", 1.0, 0.3333, 0.3561], ["H", 0.3333, 1.0, 0.3348], ["H", 0.1667, 0.1667, 0.3348], ["H", 0.3333, 0.5, 0.3348], ["H", 0.5, 0.8333, 0.3348], ["H", 0.6667, 0.6667, 0.3348], ["H", 0.6667, 0.1667, 0.3348], ["H", 0.8333, 0.5, 0.3348], ["H", 0.0, 0.8333, 0.3348], ["H", 1.0, 0.3333, 0.3348], ["Ga", 0.0108, 0.5, 0.9993], ["Ga", 0.1737, 0.836, 0.0001], ["Ga", 0.0132, 0.0088, 0.0014], ["Ga", 0.1882, 0.3393, 0.9982], ["Ga", 0.3417, 0.67, 0.9996], ["Ga", 0.3463, 0.171, 0.0011], ["Ga", 0.515, 0.502, 0.0004], ["Ga", 0.6757, 0.8305, 0.999], ["Ga", 0.5032, 0.9963, 0.0016], ["Ga", 0.6825, 0.3202, 0.9993], ["Ga", 0.8441, 0.6658, 0.0012], ["Ga", 0.8313, 0.171, 0.9988], ["N", 0.1714, 0.6672, 0.0133], ["N", 0.337, 1.0, 0.0143], ["N", 0.1803, 0.1725, 0.015], ["N", 0.349, 0.507, 0.0128], ["N", 0.5105, 0.8314, 0.0135], ["N", 0.5175, 0.3357, 0.0122], ["N", 0.6784, 0.6668, 0.014], ["N", 0.8399, 0.0047, 0.0108], ["N", 0.6662, 0.1576, 0.0167], ["N", 0.841, 0.4964, 0.0121], ["N", 0.0056, 0.8353, 0.013], ["N", 0.011, 0.3327, 0.0111], ["Ga", 0.1672, 0.6667, 0.0542], ["Ga", 0.3337, 0.0001, 0.0547], ["Ga", 0.1687, 0.1682, 0.0549], ["Ga", 0.3349, 0.5009, 0.0539], ["Ga", 0.5014, 0.8329, 0.0542], ["Ga", 0.5024, 0.3335, 0.054], ["Ga", 0.6677, 0.6668, 0.0547], ["Ga", 0.8335, 0.001, 0.0535], ["Ga", 0.6662, 0.1655, 0.0559], ["Ga", 0.8339, 0.4989, 0.0541], ["Ga", 0.0012, 0.8338, 0.0544], ["Ga", 0.0017, 0.3329, 0.0532], ["N", 0.0, 0.5, 0.0677], ["N", 0.1667, 0.8333, 0.0677], ["N", 0.0, 0.0, 0.0677], ["N", 0.1667, 0.3333, 0.0677], ["N", 0.3333, 0.6667, 0.0677], ["N", 0.3333, 0.1667, 0.0677], ["N", 0.5, 0.5, 0.0677], ["N", 0.6667, 0.8333, 0.0677], ["N", 0.5, 0.0, 0.0677], ["N", 0.6667, 0.3333, 0.0677], ["N", 0.8333, 0.6667, 0.0677], ["N", 0.8333, 0.1667, 0.0677], ["Ga", 0.0, 0.5, 0.1086], ["Ga", 0.1667, 0.8333, 0.1086], ["Ga", 0.0, 0.0, 0.1086], ["Ga", 0.1667, 0.3333, 0.1086], ["Ga", 0.3333, 0.6667, 0.1086], ["Ga", 0.3333, 0.1667, 0.1086], ["Ga", 0.5, 0.5, 0.1086], ["Ga", 0.6667, 0.8333, 0.1086], ["Ga", 0.5, 0.0, 0.1086], ["Ga", 0.6667, 0.3333, 0.1086], ["Ga", 0.8333, 0.6667, 0.1086], ["Ga", 0.8333, 0.1667, 0.1086], ["N", 0.1667, 0.6667, 0.122], ["N", 0.3333, 1.0, 0.122], ["N", 0.1667, 0.1667, 0.122], ["N", 0.3333, 0.5, 0.122], ["N", 0.5, 0.8333, 0.122], ["N", 0.5, 0.3333, 0.122], ["N", 0.6667, 0.6667, 0.122], ["N", 0.8333, 1.0, 0.122], ["N", 0.6667, 0.1667, 0.122], ["N", 0.8333, 0.5, 0.122], ["N", 0.0, 0.8333, 0.122], ["N", 1.0, 0.3333, 0.122], ["Ga", 0.1667, 0.6667, 0.1629], ["Ga", 0.3333, 1.0, 0.1629], ["Ga", 0.1667, 0.1667, 0.1629], ["Ga", 0.3333, 0.5, 0.1629], ["Ga", 0.5, 0.8333, 0.1629], ["Ga", 0.5, 0.3333, 0.1629], ["Ga", 0.6667, 0.6667, 0.1629], ["Ga", 0.8333, 1.0, 0.1629], ["Ga", 0.6667, 0.1667, 0.1629], ["Ga", 0.8333, 0.5, 0.1629], ["Ga", 0.0, 0.8333, 0.1629], ["Ga", 1.0, 0.3333, 0.1629], ["N", 0.0, 0.5, 0.1763], ["N", 0.1667, 0.8333, 0.1763], ["N", 0.0, 0.0, 0.1763], ["N", 0.1667, 0.3333, 0.1763], ["N", 0.3333, 0.6667, 0.1763], ["N", 0.3333, 0.1667, 0.1763], ["N", 0.5, 0.5, 0.1763], ["N", 0.6667, 0.8333, 0.1763], ["N", 0.5, 0.0, 0.1763], ["N", 0.6667, 0.3333, 0.1763], ["N", 0.8333, 0.6667, 0.1763], ["N", 0.8333, 0.1667, 0.1763], ["Ga", 0.0, 0.5, 0.2172], ["Ga", 0.1667, 0.8333, 0.2172], ["Ga", 0.0, 0.0, 0.2172], ["Ga", 0.1667, 0.3333, 0.2172], ["Ga", 0.3333, 0.6667, 0.2172], ["Ga", 0.3333, 0.1667, 0.2172], ["Ga", 0.5, 0.5, 0.2172], ["Ga", 0.6667, 0.8333, 0.2172], ["Ga", 0.5, 0.0, 0.2172], ["Ga", 0.6667, 0.3333, 0.2172], ["Ga", 0.8333, 0.6667, 0.2172], ["Ga", 0.8333, 0.1667, 0.2172], ["N", 0.1667, 0.6667, 0.2306], ["N", 0.3333, 1.0, 0.2306], ["N", 0.1667, 0.1667, 0.2306], ["N", 0.3333, 0.5, 0.2306], ["N", 0.5, 0.8333, 0.2306], ["N", 0.5, 0.3333, 0.2306], ["N", 0.6667, 0.6667, 0.2306], ["N", 0.8333, 1.0, 0.2306], ["N", 0.6667, 0.1667, 0.2306], ["N", 0.8333, 0.5, 0.2306], ["N", 0.0, 0.8333, 0.2306], ["N", 1.0, 0.3333, 0.2306], ["H", 0.3333, 1.0, 0.252], ["H", 0.1667, 0.1667, 0.252], ["H", 0.3333, 0.5, 0.252], ["H", 0.5, 0.8333, 0.252], ["H", 0.6667, 0.6667, 0.252], ["H", 0.6667, 0.1667, 0.252], ["H", 0.8333, 0.5, 0.252], ["H", 0.0, 0.8333, 0.252], ["H", 1.0, 0.3333, 0.252], ["O", 0.1827, 0.9321, 0.8957], ["Al", 0.3401, 0.5353, 0.6403], ["Si", 0.3644, 0.4395, 0.8784], ["Si", 0.113, 0.8053, 0.687], ["O", 0.3694, 0.1795, 0.9617], ["N", 0.4559, 0.7181, 0.8285], ["Si", 0.6046, 0.5146, 0.8915], ["Al", 0.2566, 0.8922, 0.7396], ["Al", 0.8308, 0.4609, 0.6437], ["N", 0.1186, 0.656, 0.6781], ["O", 0.3316, 0.8531, 0.7683], ["N", 0.1794, 0.512, 0.8228], ["N", 0.6559, 0.3448, 0.6279], ["N", 0.3352, 0.7028, 0.6275], ["Al", 0.9137, 0.5699, 0.8807], ["Si", 0.8336, 0.3937, 0.7657], ["Al", 0.3155, 0.6864, 0.6886], ["N", 0.8546, 0.104, 0.8787], ["N", 0.4889, 0.9868, 0.9623], ["Al", 0.9188, 0.3345, 0.9414], ["Si", 0.6907, 0.2965, 0.8988], ["O", 0.4523, 0.9862, 0.8374], ["Al", 0.6108, 0.505, 0.6471], ["N", 0.1818, 0.0247, 0.7467], ["N", 0.7529, 0.1087, 0.704], ["N", 0.2405, 0.3402, 0.9607], ["Si", 0.2532, 0.1629, 0.6568], ["N", 0.9774, 0.2036, 0.9351], ["Si", 0.3844, 0.0781, 0.6943], ["Al", 0.3793, 0.3246, 0.826], ["N", 0.4568, 0.1757, 0.7758], ["Si", 0.517, 0.4374, 0.7215], ["Si", 0.3855, 0.7533, 0.7523], ["Al", 0.6599, 0.0256, 0.8862], ["O", 0.7023, 0.6701, 0.9129], ["Si", 0.8668, 0.0644, 0.9146], ["Al", 0.076, 0.6109, 0.7206], ["N", 0.8488, 0.7807, 0.7665], ["N", 0.6626, 0.1886, 0.87], ["Si", 0.6331, 0.1035, 0.9446], ["O", 0.6975, 0.788, 0.962], ["O", 0.0055, 0.8457, 0.6734], ["O", 0.8928, 0.716, 0.8743], ["N", 0.971, 0.4732, 0.8558], ["Al", 0.5134, 0.1692, 0.6378], ["O", 0.0941, 0.9339, 0.8028], ["N", 0.3503, 0.6129, 0.7723], ["Al", 0.2127, 0.1867, 0.7239], ["O", 0.1143, 0.1611, 0.6501], ["N", 0.4804, 0.8528, 0.6765], ["O", 0.8032, 0.6142, 0.64], ["Si", 0.5971, 0.2808, 0.7964], ["N", 0.5812, 0.4635, 0.685], ["Si", 0.0039, 0.4126, 0.8212], ["Al", 0.4137, 0.4956, 0.7631], ["N", 0.0553, 0.6562, 0.9073], ["Al", 0.2532, 0.0702, 0.7821], ["O", 0.8541, 0.3325, 0.9065], ["Si", 0.8305, 0.7979, 0.8905], ["Si", 0.5681, 0.1493, 0.8396], ["O", 0.8854, 0.1426, 0.6241], ["Si", 0.3336, 0.5848, 0.8068], ["Al", 0.9544, 0.7935, 0.6395], ["O", 0.3098, 0.5381, 0.6752], ["N", 0.7931, 0.38, 0.6799], ["O", 0.3304, 0.6999, 0.9623], ["Al", 0.1438, 0.6632, 0.6395], ["O", 0.0462, 0.1498, 0.7167], ["N", 0.1836, 0.844, 0.9589], ["O", 0.4965, 0.0048, 0.6264], ["O", 0.5635, 0.5061, 0.9598], ["O", 0.1758, 0.3966, 0.624], ["O", 0.2765, 0.9289, 0.6804], ["Si", 0.1047, 0.0263, 0.895], ["N", 0.0978, 0.7852, 0.6236], ["O", 0.7097, 0.2308, 0.7565], ["N", 0.4859, 0.5214, 0.6268], ["O", 0.7056, 0.684, 0.8121], ["O", 0.5363, 0.8725, 0.8738], ["N", 0.5391, 0.5563, 0.8627], ["Al", 0.1735, 0.561, 0.86], ["N", 0.3463, 0.1596, 0.6301], ["N", 0.2017, 0.1471, 0.92], ["N", 0.9292, 0.9412, 0.9112], ["O", 0.0741, 0.0445, 0.9643], ["Al", 0.0239, 0.6678, 0.9438], ["O", 0.9309, 0.4787, 0.7391], ["O", 0.5895, 0.2003, 0.9239], ["O", 0.9054, 0.9089, 0.6211], ["Si", 0.8924, 0.0065, 0.8547], ["N", 0.9033, 0.9985, 0.82], ["Si", 0.1184, 0.1947, 0.9446], ["O", 0.5303, 0.1767, 0.6752], ["N", 0.0632, 0.0479, 0.8626], ["Al", 0.7166, 0.6007, 0.7765], ["O", 0.7644, 0.8482, 0.8661], ["Al", 0.0424, 0.2658, 0.6448], ["Al", 0.0953, 0.0651, 0.8252], ["Al", 0.3904, 0.3411, 0.9423], ["Al", 0.8849, 0.042, 0.7029], ["O", 0.9999, 0.5053, 0.959], ["Al", 0.5697, 0.9547, 0.7091], ["Si", 0.344, 0.8413, 0.9497], ["O", 0.9423, 0.2571, 0.8333], ["Si", 0.7013, 0.6577, 0.9489], ["Si", 0.5574, 0.6327, 0.8301], ["N", 0.7177, 0.4549, 0.891], ["N", 0.4482, 0.4211, 0.9076], ["Si", 0.8379, 0.2603, 0.6885], ["O", 0.8457, 0.9835, 0.6685], ["N", 0.2962, 0.1666, 0.6904], ["O", 0.8413, 0.8838, 0.7205], ["N", 0.6441, 0.8752, 0.6258], ["Al", 0.8816, 0.2779, 0.866], ["O", 0.9427, 0.4077, 0.7901], ["O", 0.9843, 0.3082, 0.6743], ["Si", 0.2066, 0.794, 0.8943], ["O", 0.2552, 0.4935, 0.8817], ["Si", 0.634, 0.3455, 0.6911], ["O", 0.2452, 0.1908, 0.8066], ["O", 0.5122, 0.2683, 0.8288], ["N", 0.0735, 0.7807, 0.7224], ["N", 0.7212, 0.4399, 0.7833], ["N", 0.4484, 0.0372, 0.7236], ["O", 0.6698, 0.2009, 0.8126], ["Si", 0.5463, 0.1833, 0.7459], ["Al", 0.2168, 0.0277, 0.9472], ["N", 0.5818, 0.321, 0.7246], ["O", 0.3041, 0.3063, 0.858], ["Si", 0.4914, 0.8568, 0.6415], ["N", 0.4353, 0.491, 0.8073], ["N", 0.5956, 0.5794, 0.746], ["N", 0.2566, 0.7515, 0.8637], ["N", 0.7009, 0.0276, 0.9234], ["Si", 0.4224, 0.8295, 0.8499], ["Al", 0.9869, 0.8753, 0.7389], ["Si", 0.8107, 0.9736, 0.6368], ["N", 0.3522, 0.3616, 0.7357], ["Al", 0.8926, 0.8537, 0.8013], ["O", 0.3404, 0.8463, 0.916], ["O", 0.8502, 0.6594, 0.9582], ["N", 0.269, 0.6986, 0.7248], ["Al", 0.6904, 0.7791, 0.7415], ["N", 0.5569, 0.8357, 0.7385], ["N", 0.7638, 0.2354, 0.9659], ["O", 0.988, 0.4969, 0.6263]]}, "structure_after_r2scan": {"lattice_angstrom": [[9.567, 5.524, 0.0], [-9.567, 5.524, 0.0], [0.0, 0.0, 47.821]], "sites_fractional": [["Ga", 0.995, 0.5013, 0.5868], ["Ga", 0.1577, 0.8316, 0.5876], ["Ga", 0.9872, 0.9933, 0.5851], ["Ga", 0.1663, 0.3425, 0.5862], ["Ga", 0.3288, 0.6728, 0.5871], ["Ga", 0.3272, 0.1665, 0.5907], ["Ga", 0.4943, 0.5008, 0.5896], ["Ga", 0.6546, 0.8327, 0.5875], ["Ga", 0.4947, 0.999, 0.5859], ["Ga", 0.6604, 0.3343, 0.5877], ["Ga", 0.8315, 0.6687, 0.5815], ["Ga", 0.8317, 0.1645, 0.5857], ["N", 0.1606, 0.6649, 0.5728], ["N", 0.3274, 0.0008, 0.5743], ["N", 0.1592, 0.1664, 0.5761], ["N", 0.3323, 0.5058, 0.5731], ["N", 0.4934, 0.8344, 0.5722], ["N", 0.4921, 0.3328, 0.5742], ["N", 0.6628, 0.6685, 0.5742], ["N", 0.8245, 0.9969, 0.5721], ["N", 0.6645, 0.1663, 0.5739], ["N", 0.8286, 0.4999, 0.5731], ["N", 0.9959, 0.8357, 0.571], ["N", 0.9948, 0.3343, 0.5734], ["Ga", 0.1665, 0.6665, 0.5326], ["Ga", 0.3323, 0.0005, 0.5333], ["Ga", 0.1669, 0.1669, 0.5335], ["Ga", 0.3341, 0.5016, 0.5328], ["Ga", 0.4989, 0.8333, 0.5321], ["Ga", 0.4983, 0.3333, 0.5336], ["Ga", 0.6645, 0.6667, 0.5327], ["Ga", 0.8318, 0.9992, 0.532], ["Ga", 0.6663, 0.1664, 0.5328], ["Ga", 0.8329, 0.4988, 0.532], ["Ga", 0.0008, 0.8342, 0.5311], ["Ga", 0.9995, 0.3337, 0.5325], ["N", 0.0, 0.5, 0.519], ["N", 0.1667, 0.8333, 0.519], ["N", 0.0, 0.0, 0.519], ["N", 0.1667, 0.3333, 0.519], ["N", 0.3333, 0.6667, 0.519], ["N", 0.3333, 0.1667, 0.519], ["N", 0.5, 0.5, 0.519], ["N", 0.6667, 0.8333, 0.519], ["N", 0.5, 0.0, 0.519], ["N", 0.6667, 0.3333, 0.519], ["N", 0.8333, 0.6667, 0.519], ["N", 0.8333, 0.1667, 0.519], ["Ga", 0.0, 0.5, 0.4781], ["Ga", 0.1667, 0.8333, 0.4781], ["Ga", 0.0, 0.0, 0.4781], ["Ga", 0.1667, 0.3333, 0.4781], ["Ga", 0.3333, 0.6667, 0.4781], ["Ga", 0.3333, 0.1667, 0.4781], ["Ga", 0.5, 0.5, 0.4781], ["Ga", 0.6667, 0.8333, 0.4781], ["Ga", 0.5, 0.0, 0.4781], ["Ga", 0.6667, 0.3333, 0.4781], ["Ga", 0.8333, 0.6667, 0.4781], ["Ga", 0.8333, 0.1667, 0.4781], ["N", 0.1667, 0.6667, 0.4647], ["N", 0.3333, 1.0, 0.4647], ["N", 0.1667, 0.1667, 0.4647], ["N", 0.3333, 0.5, 0.4647], ["N", 0.5, 0.8333, 0.4647], ["N", 0.5, 0.3333, 0.4647], ["N", 0.6667, 0.6667, 0.4647], ["N", 0.8333, 1.0, 0.4647], ["N", 0.6667, 0.1667, 0.4647], ["N", 0.8333, 0.5, 0.4647], ["N", 0.0, 0.8333, 0.4647], ["N", 1.0, 0.3333, 0.4647], ["Ga", 0.1667, 0.6667, 0.4238], ["Ga", 0.3333, 1.0, 0.4238], ["Ga", 0.1667, 0.1667, 0.4238], ["Ga", 0.3333, 0.5, 0.4238], ["Ga", 0.5, 0.8333, 0.4238], ["Ga", 0.5, 0.3333, 0.4238], ["Ga", 0.6667, 0.6667, 0.4238], ["Ga", 0.8333, 1.0, 0.4238], ["Ga", 0.6667, 0.1667, 0.4238], ["Ga", 0.8333, 0.5, 0.4238], ["Ga", 0.0, 0.8333, 0.4238], ["Ga", 1.0, 0.3333, 0.4238], ["N", 0.0, 0.5, 0.4104], ["N", 0.1667, 0.8333, 0.4104], ["N", 0.0, 0.0, 0.4104], ["N", 0.1667, 0.3333, 0.4104], ["N", 0.3333, 0.6667, 0.4104], ["N", 0.3333, 0.1667, 0.4104], ["N", 0.5, 0.5, 0.4104], ["N", 0.6667, 0.8333, 0.4104], ["N", 0.5, 0.0, 0.4104], ["N", 0.6667, 0.3333, 0.4104], ["N", 0.8333, 0.6667, 0.4104], ["N", 0.8333, 0.1667, 0.4104], ["Ga", 0.0, 0.5, 0.3695], ["Ga", 0.1667, 0.8333, 0.3695], ["Ga", 0.0, 0.0, 0.3695], ["Ga", 0.1667, 0.3333, 0.3695], ["Ga", 0.3333, 0.6667, 0.3695], ["Ga", 0.3333, 0.1667, 0.3695], ["Ga", 0.5, 0.5, 0.3695], ["Ga", 0.6667, 0.8333, 0.3695], ["Ga", 0.5, 0.0, 0.3695], ["Ga", 0.6667, 0.3333, 0.3695], ["Ga", 0.8333, 0.6667, 0.3695], ["Ga", 0.8333, 0.1667, 0.3695], ["N", 0.1667, 0.6667, 0.3561], ["N", 0.3333, 1.0, 0.3561], ["N", 0.1667, 0.1667, 0.3561], ["N", 0.3333, 0.5, 0.3561], ["N", 0.5, 0.8333, 0.3561], ["N", 0.5, 0.3333, 0.3561], ["N", 0.6667, 0.6667, 0.3561], ["N", 0.8333, 1.0, 0.3561], ["N", 0.6667, 0.1667, 0.3561], ["N", 0.8333, 0.5, 0.3561], ["N", 0.0, 0.8333, 0.3561], ["N", 1.0, 0.3333, 0.3561], ["H", 0.3333, 1.0, 0.3348], ["H", 0.1667, 0.1667, 0.3348], ["H", 0.3333, 0.5, 0.3348], ["H", 0.5, 0.8333, 0.3348], ["H", 0.6667, 0.6667, 0.3348], ["H", 0.6667, 0.1667, 0.3348], ["H", 0.8333, 0.5, 0.3348], ["H", 0.0, 0.8333, 0.3348], ["H", 1.0, 0.3333, 0.3348], ["Ga", 0.0079, 0.5007, 0.9996], ["Ga", 0.1707, 0.8357, 0.0003], ["Ga", 0.0091, 0.0066, 0.0012], ["Ga", 0.1849, 0.3388, 0.9987], ["Ga", 0.3391, 0.6692, 0.9998], ["Ga", 0.3411, 0.1678, 0.9994], ["Ga", 0.5128, 0.5016, 0.9992], ["Ga", 0.6734, 0.8313, 0.9994], ["Ga", 0.5003, 0.9964, 0.0019], ["Ga", 0.6789, 0.3198, 0.9983], ["Ga", 0.8399, 0.6653, 0.0011], ["Ga", 0.8268, 0.1715, 0.9989], ["N", 0.1694, 0.667, 0.0136], ["N", 0.334, 0.9998, 0.0144], ["N", 0.1769, 0.17, 0.0147], ["N", 0.3472, 0.5067, 0.0128], ["N", 0.508, 0.8314, 0.0137], ["N", 0.5124, 0.3331, 0.0113], ["N", 0.6754, 0.6666, 0.0141], ["N", 0.8378, 0.0058, 0.0112], ["N", 0.6631, 0.1582, 0.0169], ["N", 0.8374, 0.4961, 0.0123], ["N", 0.0024, 0.8343, 0.0132], ["N", 0.0071, 0.3327, 0.0113], ["Ga", 0.167, 0.6667, 0.0542], ["Ga", 0.3333, 0.0005, 0.0546], ["Ga", 0.1687, 0.1677, 0.0545], ["Ga", 0.3353, 0.5012, 0.0538], ["Ga", 0.5011, 0.833, 0.0542], ["Ga", 0.5018, 0.3329, 0.0532], ["Ga", 0.6672, 0.6665, 0.0545], ["Ga", 0.8333, 0.0013, 0.0534], ["Ga", 0.6659, 0.1657, 0.0559], ["Ga", 0.8332, 0.4987, 0.0539], ["Ga", 0.0006, 0.8336, 0.0544], ["Ga", 0.0012, 0.3329, 0.0532], ["N", 0.0, 0.5, 0.0677], ["N", 0.1667, 0.8333, 0.0677], ["N", 0.0, 0.0, 0.0677], ["N", 0.1667, 0.3333, 0.0677], ["N", 0.3333, 0.6667, 0.0677], ["N", 0.3333, 0.1667, 0.0677], ["N", 0.5, 0.5, 0.0677], ["N", 0.6667, 0.8333, 0.0677], ["N", 0.5, 0.0, 0.0677], ["N", 0.6667, 0.3333, 0.0677], ["N", 0.8333, 0.6667, 0.0677], ["N", 0.8333, 0.1667, 0.0677], ["Ga", 0.0, 0.5, 0.1086], ["Ga", 0.1667, 0.8333, 0.1086], ["Ga", 0.0, 0.0, 0.1086], ["Ga", 0.1667, 0.3333, 0.1086], ["Ga", 0.3333, 0.6667, 0.1086], ["Ga", 0.3333, 0.1667, 0.1086], ["Ga", 0.5, 0.5, 0.1086], ["Ga", 0.6667, 0.8333, 0.1086], ["Ga", 0.5, 0.0, 0.1086], ["Ga", 0.6667, 0.3333, 0.1086], ["Ga", 0.8333, 0.6667, 0.1086], ["Ga", 0.8333, 0.1667, 0.1086], ["N", 0.1667, 0.6667, 0.122], ["N", 0.3333, 1.0, 0.122], ["N", 0.1667, 0.1667, 0.122], ["N", 0.3333, 0.5, 0.122], ["N", 0.5, 0.8333, 0.122], ["N", 0.5, 0.3333, 0.122], ["N", 0.6667, 0.6667, 0.122], ["N", 0.8333, 1.0, 0.122], ["N", 0.6667, 0.1667, 0.122], ["N", 0.8333, 0.5, 0.122], ["N", 0.0, 0.8333, 0.122], ["N", 1.0, 0.3333, 0.122], ["Ga", 0.1667, 0.6667, 0.1629], ["Ga", 0.3333, 1.0, 0.1629], ["Ga", 0.1667, 0.1667, 0.1629], ["Ga", 0.3333, 0.5, 0.1629], ["Ga", 0.5, 0.8333, 0.1629], ["Ga", 0.5, 0.3333, 0.1629], ["Ga", 0.6667, 0.6667, 0.1629], ["Ga", 0.8333, 1.0, 0.1629], ["Ga", 0.6667, 0.1667, 0.1629], ["Ga", 0.8333, 0.5, 0.1629], ["Ga", 0.0, 0.8333, 0.1629], ["Ga", 1.0, 0.3333, 0.1629], ["N", 0.0, 0.5, 0.1763], ["N", 0.1667, 0.8333, 0.1763], ["N", 0.0, 0.0, 0.1763], ["N", 0.1667, 0.3333, 0.1763], ["N", 0.3333, 0.6667, 0.1763], ["N", 0.3333, 0.1667, 0.1763], ["N", 0.5, 0.5, 0.1763], ["N", 0.6667, 0.8333, 0.1763], ["N", 0.5, 0.0, 0.1763], ["N", 0.6667, 0.3333, 0.1763], ["N", 0.8333, 0.6667, 0.1763], ["N", 0.8333, 0.1667, 0.1763], ["Ga", 0.0, 0.5, 0.2172], ["Ga", 0.1667, 0.8333, 0.2172], ["Ga", 0.0, 0.0, 0.2172], ["Ga", 0.1667, 0.3333, 0.2172], ["Ga", 0.3333, 0.6667, 0.2172], ["Ga", 0.3333, 0.1667, 0.2172], ["Ga", 0.5, 0.5, 0.2172], ["Ga", 0.6667, 0.8333, 0.2172], ["Ga", 0.5, 0.0, 0.2172], ["Ga", 0.6667, 0.3333, 0.2172], ["Ga", 0.8333, 0.6667, 0.2172], ["Ga", 0.8333, 0.1667, 0.2172], ["N", 0.1667, 0.6667, 0.2306], ["N", 0.3333, 1.0, 0.2306], ["N", 0.1667, 0.1667, 0.2306], ["N", 0.3333, 0.5, 0.2306], ["N", 0.5, 0.8333, 0.2306], ["N", 0.5, 0.3333, 0.2306], ["N", 0.6667, 0.6667, 0.2306], ["N", 0.8333, 1.0, 0.2306], ["N", 0.6667, 0.1667, 0.2306], ["N", 0.8333, 0.5, 0.2306], ["N", 0.0, 0.8333, 0.2306], ["N", 1.0, 0.3333, 0.2306], ["H", 0.3333, 1.0, 0.252], ["H", 0.1667, 0.1667, 0.252], ["H", 0.3333, 0.5, 0.252], ["H", 0.5, 0.8333, 0.252], ["H", 0.6667, 0.6667, 0.252], ["H", 0.6667, 0.1667, 0.252], ["H", 0.8333, 0.5, 0.252], ["H", 0.0, 0.8333, 0.252], ["H", 1.0, 0.3333, 0.252], ["O", 0.1751, 0.9399, 0.9035], ["Al", 0.3326, 0.5343, 0.6406], ["Si", 0.3576, 0.4499, 0.8792], ["Si", 0.1098, 0.8086, 0.6878], ["O", 0.3542, 0.1677, 0.9599], ["N", 0.4464, 0.7243, 0.8294], ["Si", 0.596, 0.5202, 0.8925], ["Al", 0.2509, 0.8993, 0.7404], ["Al", 0.823, 0.4566, 0.6439], ["N", 0.116, 0.6603, 0.6786], ["O", 0.3247, 0.8557, 0.7684], ["N", 0.1707, 0.5196, 0.8239], ["N", 0.6658, 0.3256, 0.6264], ["N", 0.3311, 0.7019, 0.6275], ["Al", 0.9057, 0.5751, 0.8813], ["Si", 0.8247, 0.3997, 0.7668], ["Al", 0.307, 0.6843, 0.6893], ["N", 0.8488, 0.1102, 0.8794], ["N", 0.482, 0.9875, 0.9628], ["Al", 0.9087, 0.3366, 0.942], ["Si", 0.6825, 0.3017, 0.8995], ["O", 0.4417, 0.9931, 0.8381], ["Al", 0.6119, 0.5401, 0.6518], ["N", 0.1741, 0.029, 0.7469], ["N", 0.745, 0.1089, 0.7037], ["N", 0.2307, 0.3352, 0.9614], ["Si", 0.253, 0.1665, 0.6569], ["N", 0.9631, 0.2026, 0.9372], ["Si", 0.3801, 0.0845, 0.6952], ["Al", 0.3686, 0.3298, 0.8271], ["N", 0.4483, 0.1777, 0.7765], ["Si", 0.5107, 0.4414, 0.7236], ["Si", 0.3776, 0.7548, 0.7526], ["Al", 0.6522, 0.0318, 0.8863], ["O", 0.6968, 0.6766, 0.9136], ["Si", 0.8556, 0.0679, 0.9154], ["Al", 0.0699, 0.6149, 0.7219], ["N", 0.8408, 0.7844, 0.7672], ["N", 0.6552, 0.1951, 0.8705], ["Si", 0.6227, 0.1067, 0.9448], ["O", 0.7013, 0.7991, 0.9624], ["O", 0.0018, 0.8468, 0.6736], ["O", 0.8879, 0.7231, 0.8755], ["N", 0.9621, 0.4787, 0.8566], ["Al", 0.514, 0.1674, 0.6385], ["O", 0.0841, 0.9376, 0.8027], ["N", 0.3412, 0.6161, 0.7733], ["Al", 0.2056, 0.1912, 0.7242], ["O", 0.1132, 0.1614, 0.6492], ["N", 0.4732, 0.8496, 0.6769], ["O", 0.7953, 0.6137, 0.6409], ["Si", 0.5869, 0.285, 0.7971], ["N", 0.5804, 0.4757, 0.6874], ["Si", 0.9955, 0.4189, 0.8221], ["Al", 0.4043, 0.4988, 0.7644], ["N", 0.0475, 0.6575, 0.908], ["Al", 0.2449, 0.0764, 0.7824], ["O", 0.8451, 0.3366, 0.9073], ["Si", 0.8232, 0.8035, 0.8912], ["Si", 0.559, 0.1557, 0.8403], ["O", 0.883, 0.1398, 0.6237], ["Si", 0.3245, 0.5907, 0.8077], ["Al", 0.9517, 0.7934, 0.64], ["O", 0.3018, 0.5367, 0.6753], ["N", 0.7876, 0.3846, 0.6808], ["O", 0.3271, 0.6999, 0.9627], ["Al", 0.1393, 0.6643, 0.6401], ["O", 0.0407, 0.1555, 0.7155], ["N", 0.1768, 0.84, 0.9596], ["O", 0.4917, 0.0004, 0.6266], ["O", 0.5707, 0.5177, 0.9608], ["O", 0.1713, 0.3952, 0.6239], ["O", 0.2721, 0.9353, 0.6813], ["Si", 0.0932, 0.0328, 0.8961], ["N", 0.0934, 0.7849, 0.6234], ["O", 0.7032, 0.2359, 0.7575], ["N", 0.4826, 0.5234, 0.6279], ["O", 0.6968, 0.6913, 0.813], ["O", 0.5271, 0.8795, 0.8742], ["N", 0.532, 0.5646, 0.8639], ["Al", 0.1648, 0.5691, 0.8609], ["N", 0.3475, 0.161, 0.6304], ["N", 0.1907, 0.1587, 0.9201], ["N", 0.9203, 0.9474, 0.9119], ["O", 0.0622, 0.0371, 0.9636], ["Al", 0.0171, 0.6676, 0.9446], ["O", 0.9221, 0.4847, 0.7401], ["O", 0.5793, 0.2042, 0.9243], ["O", 0.9017, 0.9068, 0.6212], ["Si", 0.8855, 0.011, 0.8553], ["N", 0.8971, 0.0048, 0.8207], ["Si", 0.1024, 0.1909, 0.9462], ["O", 0.5263, 0.1837, 0.676], ["N", 0.0562, 0.0451, 0.8632], ["Al", 0.7072, 0.6059, 0.778], ["O", 0.7569, 0.8537, 0.867], ["Al", 0.0377, 0.2633, 0.6447], ["Al", 0.0869, 0.0663, 0.8256], ["Al", 0.3586, 0.3163, 0.9387], ["Al", 0.8778, 0.0434, 0.7031], ["O", 0.993, 0.5054, 0.9597], ["Al", 0.5621, 0.9542, 0.7096], ["Si", 0.338, 0.8404, 0.9504], ["O", 0.9325, 0.262, 0.8337], ["Si", 0.7013, 0.666, 0.9495], ["Si", 0.5483, 0.6393, 0.831], ["N", 0.7096, 0.4607, 0.8922], ["N", 0.4395, 0.4261, 0.9082], ["Si", 0.8289, 0.2608, 0.6883], ["O", 0.8425, 0.9839, 0.6686], ["N", 0.2934, 0.1741, 0.6906], ["O", 0.8344, 0.8866, 0.7211], ["N", 0.6406, 0.8719, 0.6262], ["Al", 0.8736, 0.2836, 0.8664], ["O", 0.9338, 0.4163, 0.7913], ["O", 0.9724, 0.3055, 0.673], ["Si", 0.1983, 0.7959, 0.896], ["O", 0.2505, 0.5067, 0.8829], ["Si", 0.629, 0.3523, 0.6922], ["O", 0.2373, 0.1944, 0.8076], ["O", 0.5025, 0.2735, 0.8297], ["N", 0.0688, 0.7848, 0.7231], ["N", 0.7109, 0.4443, 0.7843], ["N", 0.4427, 0.0409, 0.7242], ["O", 0.6605, 0.2057, 0.8133], ["Si", 0.5396, 0.1861, 0.7467], ["Al", 0.2024, 0.0161, 0.944], ["N", 0.5731, 0.3231, 0.7254], ["O", 0.2933, 0.3155, 0.859], ["Si", 0.4868, 0.8541, 0.642], ["N", 0.4265, 0.4971, 0.8085], ["N", 0.5869, 0.5836, 0.7476], ["N", 0.2459, 0.7615, 0.8644], ["N", 0.6903, 0.0323, 0.9234], ["Si", 0.4124, 0.8365, 0.8504], ["Al", 0.9802, 0.878, 0.7397], ["Si", 0.8077, 0.9724, 0.637], ["N", 0.345, 0.364, 0.7371], ["Al", 0.8829, 0.8595, 0.8016], ["O", 0.334, 0.8466, 0.9168], ["O", 0.8511, 0.6673, 0.9585], ["N", 0.2616, 0.6961, 0.7253], ["Al", 0.6834, 0.783, 0.7425], ["N", 0.5496, 0.8379, 0.7392], ["N", 0.7536, 0.2382, 0.9664], ["O", 0.9847, 0.5002, 0.6266]]}, "definitions": "The barrier for holes is the channel's valence edge less the insulator's, and that for electrons is the insulator's conduction edge less the channel's. By our own rule, the glass's valence edge passes over one filled level for every 20 anions, which in oxides usually puts it 0.2 to 0.7 eV under the highest, and with nitrogen can put it further. Its conduction edge passes over up to as many empty levels that are spread over fewer than ten atoms.", "run_times": ["r²SCAN and HSE06 on the channel's crystal (4 atoms): 11 s on 16 vCPUs (Intel Xeon).", "melt, quench and vibrations of the glass with PET-MAD, 6 runs (125 atoms): 3,149 to 3,242 s each on 4 vCPUs (AMD EPYC).", "r²SCAN relaxation of the glass in the DFT code, 6 runs (125 atoms): 119 to 479 s each on 16 vCPUs (AMD EPYC).", "levels of the glass in the DFT code, once with HSE06 and twice with dielectric-dependent PBE0, 6 runs (125 atoms): 176 to 347 s each on 16 vCPUs (AMD EPYC, Intel Xeon).", "melt and quench of the insulator on the channel with PET-MAD, 10 runs (314 atoms): 801 to 1,731 s each on 16 vCPUs (AMD EPYC, Intel Xeon).", "r²SCAN relaxation of the stack in the DFT code, 10 runs (404 atoms): 348 to 858 s each on 16 vCPUs (AMD EPYC)."]}